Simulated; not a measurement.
{"material": "Al₀.₁₈₇₅Ga₀.₈₁₂₅N/In₀.₁₂₅Al₀.₆₂₅Ga₀.₂₅N on GaN(0001)", "family": "junctions of wurtzite nitrides and oxides", "design": {"substrate": "GaN", "face": "0001", "first": "Al0.1875Ga0.8125N", "second": "In0.125Al0.625Ga0.25N"}, "junction": "Al₀.₁₈₇₅Ga₀.₈₁₂₅N/In₀.₁₂₅Al₀.₆₂₅Ga₀.₂₅N on GaN(0001)", "substrate": "GaN", "face": "0001", "method": "VASP. Each layer is strained to the substrate's lattice and relaxed in r²SCAN+rVV10. Its band edges are HSE06's, plus the shift that spin–orbit coupling gives the valence edge in r²SCAN. A superlattice of the two, relaxed in r²SCAN, lines them up. An alloy's conduction edge is the centre of its lowest unfolded valley.", "check_against_measurements": {"summary": "Against ten measured wurtzite junctions, all with GaN or ZnO as one side, changes in the barrier for holes were worse than predicting none. That comes from ScAlN on GaN, which missed a second-hand value (Jin et al., 2020, as quoted by Lonergan et al., 2026) by 0.79 eV. Our DFT code gives the same barrier within 0.01, and the cause is unchecked. Scandium was left out of these rules after that was seen. The other nine missed by 0.07 on average, where their measured barriers average only 0.11 and none is over 0.25, so they miss the bar too. Of four barriers for electrons, two came out at about half the measured value, and one at over twice it. Larger barriers are unchecked, and the gaps weren't scored.", "properties": {"barrier for electrons": {"bar": "missed, with only four measured junctions against the six needed, which were 0.18 eV off on barriers that average 0.33", "least_change_taken_as_resolved": "0.35 eV"}, "barrier for holes": {"bar": "missed, with an error in a change of 0.25 eV, or 0.09 without one junction with scandium, where predicting no change has 0.17 and the bar is half of that", "least_change_taken_as_resolved": "0.35 eV"}}, "failed": {"barrier for holes, counting one junction with scandium, which was then left out of the family": "an error in a change of 0.25 eV, against a bar of 0.09 and 0.17 for predicting no change"}}, "limits": "The atoms are at rest and the interfaces abrupt. Each layer is taken as coherent and uniform, whether or not it could be grown so. This method's gaps are mostly too small, by up to about 0.3 eV in cubic III–V compounds, 0.5 in cubic II–VI ones and 0.9 in ZnO, so it can close a narrow gap that is really open. On this polar face the layers' polarisation gives them fields. The barriers are the steps at the interfaces, without those. An alloy's small cell can split its top valence bands without any strain, which lifts its valence edge. The small cell also mixes the valleys, so the conduction edge can lie 0.3 eV above the cell's lowest level, and is then uncertain by about 0.1. The line-up is the mean over two cuts of the alloy's cell, of which the first is shown.", "definition": "A barrier is the step in energy that a carrier meets in passing from the first layer into the second, as the mean of the superlattice's two interfaces. For electrons it is the second layer's conduction edge less the first's, and for holes the first layer's valence edge less the second's.", "barriers_eV": {"HSE06": {"electrons": 0.12, "holes": 0.122}, "HSE06 with spin–orbit coupling": {"electrons": 0.12, "holes": 0.125}}, "alignment_as_calculated": "of type I, with both carriers in the first layer, though its smaller barrier is near enough to zero for the method's error to change the type", "fields_along_0001_in_the_superlattices_layers_MV_per_cm": [-1.5, 0.4], "first_layer": {"material": "Al0.1875Ga0.8125N", "cell": "one special quasirandom structure of 32 atoms", "unstrained_a_by_Vegards_law_A": 3.167, "mean_strain_in_plane_percent": 0.47, "strain_along_growth_axis_percent": -0.15, "mean_tensile_stress_in_plane_GPa": 2.3, "mean_bond_lengths_A": {"Al–N": 1.901, "Ga–N": 1.951}, "band_gap_eV": {"HSE06": 3.575, "HSE06 with spin–orbit coupling": 3.572}, "HSE06_valleys_above_conduction_edge_eV": {"Γ": [0.0], "U": [1.95, 1.97, 1.95], "K": [2.77], "M": [2.78, 2.81, 2.78]}, "r2SCAN_splitting_of_top_two_valence_bands_by_strain_and_the_cells_low_symmetry_eV": 0.005, "structure_before_relaxing": {"cell_A": [[6.364, 0.0, 0.0], [-3.182, 5.511, 0.0], [0.0, 0.0, 10.255]], "symbols": ["Al", "N", "Ga", "N", "Ga", "N", "Ga", "N", "Ga", "N", "Ga", "N", "Ga", "N", "Ga", "N", "Al", "N", "Ga", "N", "Ga", "N", "Ga", "N", "Ga", "N", "Al", "N", "Ga", "N", "Ga", "N"], "positions_A": [[0.0, 1.837, 1.282], [0.0, 1.837, 3.205], [1.591, 0.919, 3.846], [1.591, 0.919, 0.641], [0.0, 1.837, 6.409], [0.0, 1.837, 8.332], [1.591, 0.919, 8.973], [1.591, 0.919, 5.768], [-1.591, 4.593, 1.282], [-1.591, 4.593, 3.205], [0.0, 3.674, 3.846], [0.0, 3.674, 0.641], [-1.591, 4.593, 6.409], [-1.591, 4.593, 8.332], [0.0, 3.674, 8.973], [0.0, 3.674, 5.768], [3.182, 1.837, 1.282], [3.182, 1.837, 3.205], [4.773, 0.919, 3.846], [4.773, 0.919, 0.641], [3.182, 1.837, 6.409], [3.182, 1.837, 8.332], [4.773, 0.919, 8.973], [4.773, 0.919, 5.768], [1.591, 4.593, 1.282], [1.591, 4.593, 3.205], [3.182, 3.674, 3.846], [3.182, 3.674, 0.641], [1.591, 4.593, 6.409], [1.591, 4.593, 8.332], [3.182, 3.674, 8.973], [3.182, 3.674, 5.768]]}, "structure_after_relaxing": {"cell_A": [[6.364, 0.0, 0.0], [-3.182, 5.511, 0.0], [0.0, 0.0, 10.269]], "symbols": ["Al", "N", "Ga", "N", "Ga", "N", "Ga", "N", "Ga", "N", "Ga", "N", "Ga", "N", "Ga", "N", "Al", "N", "Ga", "N", "Ga", "N", "Ga", "N", "Ga", "N", "Al", "N", "Ga", "N", "Ga", "N"], "positions_A": [[-0.0, 1.835, 1.272], [-0.0, 1.837, 3.161], [1.592, 0.925, 3.822], [1.594, 0.958, 0.695], [0.0, 1.835, 6.41], [-0.0, 1.834, 8.36], [1.593, 0.921, 8.998], [1.591, 0.921, 5.773], [-1.593, 4.591, 1.283], [-1.626, 4.573, 3.236], [-0.0, 3.668, 3.833], [0.0, 3.636, 0.672], [-1.598, 4.591, 6.399], [-1.593, 4.596, 8.357], [-0.0, 3.674, 8.986], [0.0, 3.672, 5.783], [3.182, 1.838, 1.283], [3.182, 1.879, 3.182], [4.772, 0.925, 3.822], [4.77, 0.958, 0.695], [3.182, 1.842, 6.401], [3.182, 1.837, 8.351], [4.771, 0.921, 8.998], [4.773, 0.921, 5.773], [1.593, 4.591, 1.283], [1.626, 4.573, 3.236], [3.182, 3.668, 3.828], [3.182, 3.633, 0.667], [1.598, 4.591, 6.399], [1.593, 4.596, 8.357], [3.182, 3.672, 8.988], [3.182, 3.671, 5.726]]}}, "second_layer": {"material": "In0.125Al0.625Ga0.25N", "cell": "one special quasirandom structure of 32 atoms", "unstrained_a_by_Vegards_law_A": 3.177, "mean_strain_in_plane_percent": 0.16, "strain_along_growth_axis_percent": 0.13, "mean_tensile_stress_in_plane_GPa": 0.9, "mean_bond_lengths_A": {"Al–N": 1.907, "Ga–N": 1.953, "In–N": 2.095}, "band_gap_eV": {"HSE06": 3.817, "HSE06 with spin–orbit coupling": 3.817}, "HSE06_valleys_above_conduction_edge_eV": {"Γ": [0.0], "U": [1.69, 1.75, 1.69], "K": [2.22], "M": [2.5, 2.54, 2.47]}, "r2SCAN_splitting_of_top_two_valence_bands_by_strain_and_the_cells_low_symmetry_eV": 0.098, "structure_before_relaxing": {"cell_A": [[6.364, 0.0, 0.0], [-3.182, 5.511, 0.0], [0.0, 0.0, 10.222]], "symbols": ["In", "N", "Al", "N", "Al", "N", "Ga", "N", "Al", "N", "Al", "N", "Ga", "N", "Al", "N", "Ga", "N", "Al", "N", "Al", "N", "In", "N", "Al", "N", "Al", "N", "Ga", "N", "Al", "N"], "positions_A": [[0.0, 1.837, 1.278], [0.0, 1.837, 3.194], [1.591, 0.919, 3.833], [1.591, 0.919, 0.639], [0.0, 1.837, 6.389], [0.0, 1.837, 8.306], [1.591, 0.919, 8.945], [1.591, 0.919, 5.75], [-1.591, 4.593, 1.278], [-1.591, 4.593, 3.194], [0.0, 3.674, 3.833], [0.0, 3.674, 0.639], [-1.591, 4.593, 6.389], [-1.591, 4.593, 8.306], [0.0, 3.674, 8.945], [0.0, 3.674, 5.75], [3.182, 1.837, 1.278], [3.182, 1.837, 3.194], [4.773, 0.919, 3.833], [4.773, 0.919, 0.639], [3.182, 1.837, 6.389], [3.182, 1.837, 8.306], [4.773, 0.919, 8.945], [4.773, 0.919, 5.75], [1.591, 4.593, 1.278], [1.591, 4.593, 3.194], [3.182, 3.674, 3.833], [3.182, 3.674, 0.639], [1.591, 4.593, 6.389], [1.591, 4.593, 8.306], [3.182, 3.674, 8.945], [3.182, 3.674, 5.75]]}, "structure_after_relaxing": {"cell_A": [[6.364, 0.0, 0.0], [-3.182, 5.511, 0.0], [0.0, 0.0, 10.245]], "symbols": ["In", "N", "Al", "N", "Al", "N", "Ga", "N", "Al", "N", "Al", "N", "Ga", "N", "Al", "N", "Ga", "N", "Al", "N", "Al", "N", "In", "N", "Al", "N", "Al", "N", "Ga", "N", "Al", "N"], "positions_A": [[0.031, 1.86, 1.335], [-0.0, 1.828, 3.454], [1.598, 0.894, 3.884], [1.691, 0.83, 0.6], [0.014, 1.85, 6.331], [0.094, 1.943, 8.234], [1.607, 0.931, 8.895], [1.599, 0.934, 5.773], [-1.576, 4.593, 1.254], [-1.588, 4.59, 3.193], [-0.01, 3.686, 3.862], [0.008, 3.82, 0.58], [-1.601, 4.581, 6.391], [-1.6, 4.547, 8.353], [0.013, 3.689, 8.918], [-0.012, 3.657, 5.739], [3.166, 1.841, 1.328], [3.168, 1.829, 3.298], [4.756, 0.898, 3.88], [4.683, 0.83, 0.789], [3.166, 1.856, 6.341], [3.091, 1.956, 8.219], [4.762, 0.925, 8.925], [4.763, 0.946, 5.793], [1.579, 4.578, 1.31], [1.582, 4.574, 3.234], [3.184, 3.675, 3.81], [3.178, 3.714, 0.651], [1.598, 4.565, 6.359], [1.602, 4.447, 8.298], [3.171, 3.673, 8.951], [3.191, 3.644, 5.696]]}}, "superlattice_before_relaxing": {"cell_A": [[6.364, 0.0, 0.0], [-3.182, 5.511, 0.0], [0.0, 0.0, 30.771]], "symbols": ["Al", "N", "Ga", "N", "Ga", "N", "Ga", "N", "Ga", "N", "Ga", "N", "Ga", "N", "Ga", "N", "Al", "N", "Ga", "N", "Ga", "N", "Ga", "N", "Ga", "N", "Al", "N", "Ga", "N", "Ga", "N", "Al", "N", "Ga", "N", "Ga", "N", "Ga", "N", "Al", "N", "Ga", "N", "Ga", "N", "Al", "N", "In", "N", "Al", "N", "Al", "N", "Ga", "N", "Al", "N", "Al", "N", "Ga", "N", "Al", "N", "Ga", "N", "Al", "N", "Al", "N", "In", "N", "Al", "N", "Al", "N", "Ga", "N", "Al", "N", "In", "N", "Al", "N", "Al", "N", "Al", "N", "Ga", "N", "Al", "N", "Al", "N", "Al", "N"], "positions_A": [[-0.0, 1.835, 1.272], [-0.0, 1.837, 3.161], [1.592, 0.925, 3.822], [1.594, 0.958, 0.695], [0.0, 1.835, 6.41], [-0.0, 1.834, 8.36], [1.593, 0.921, 8.998], [1.591, 0.921, 5.773], [-1.593, 4.591, 1.283], [-1.626, 4.573, 3.236], [-0.0, 3.668, 3.833], [0.0, 3.636, 0.672], [-1.598, 4.591, 6.399], [-1.593, 4.596, 8.357], [-0.0, 3.674, 8.986], [-0.0, 3.672, 5.783], [3.182, 1.838, 1.283], [3.182, 1.879, 3.182], [4.772, 0.925, 3.822], [4.77, 0.958, 0.695], [3.182, 1.842, 6.401], [3.182, 1.837, 8.351], [4.771, 0.921, 8.998], [4.773, 0.921, 5.773], [1.593, 4.591, 1.283], [1.626, 4.573, 3.236], [3.182, 3.668, 3.828], [3.182, 3.633, 0.667], [1.598, 4.591, 6.399], [1.593, 4.596, 8.357], [3.182, 3.672, 8.988], [3.182, 3.671, 5.726], [-0.0, 1.835, 11.54], [-0.0, 1.837, 13.43], [1.592, 0.925, 14.09], [1.594, 0.958, 10.963], [-1.593, 4.591, 11.552], [-1.626, 4.573, 13.505], [-0.0, 3.668, 14.102], [0.0, 3.636, 10.941], [3.182, 1.838, 11.552], [3.182, 1.879, 13.45], [4.772, 0.925, 14.09], [4.77, 0.958, 10.963], [1.593, 4.591, 11.552], [1.626, 4.573, 13.505], [3.182, 3.668, 14.097], [3.182, 3.633, 10.936], [0.031, 1.86, 16.738], [-0.0, 1.828, 18.857], [1.598, 0.894, 19.287], [1.691, 0.83, 16.003], [0.014, 1.85, 21.734], [0.094, 1.943, 23.637], [1.607, 0.931, 24.298], [1.599, 0.934, 21.176], [-1.576, 4.593, 16.657], [-1.588, 4.59, 18.596], [-0.01, 3.686, 19.265], [0.008, 3.82, 15.983], [-1.601, 4.581, 21.794], [-1.6, 4.547, 23.756], [0.013, 3.689, 24.321], [-0.012, 3.657, 21.142], [3.166, 1.841, 16.731], [3.168, 1.829, 18.701], [4.756, 0.898, 19.283], [4.683, 0.83, 16.192], [3.166, 1.856, 21.744], [3.091, 1.956, 23.622], [4.762, 0.925, 24.328], [4.763, 0.946, 21.196], [1.579, 4.578, 16.713], [1.582, 4.574, 18.637], [3.184, 3.675, 19.213], [3.178, 3.714, 16.054], [1.598, 4.565, 21.762], [1.602, 4.447, 23.701], [3.171, 3.673, 24.354], [3.191, 3.644, 21.099], [0.031, 1.86, 26.983], [-0.0, 1.828, 29.102], [1.598, 0.894, 29.532], [1.691, 0.83, 26.248], [-1.576, 4.593, 26.902], [-1.588, 4.59, 28.841], [-0.01, 3.686, 29.51], [0.008, 3.82, 26.228], [3.166, 1.841, 26.976], [3.168, 1.829, 28.946], [4.756, 0.898, 29.528], [4.683, 0.83, 26.437], [1.579, 4.578, 26.958], [1.582, 4.574, 28.883], [3.184, 3.675, 29.459], [3.178, 3.714, 26.299]]}, "superlattice_after_relaxing": {"cell_A": [[6.364, 0.0, 0.0], [-3.182, 5.511, 0.0], [0.0, 0.0, 30.771]], "symbols": ["Al", "N", "Ga", "N", "Ga", "N", "Ga", "N", "Ga", "N", "Ga", "N", "Ga", "N", "Ga", "N", "Al", "N", "Ga", "N", "Ga", "N", "Ga", "N", "Ga", "N", "Al", "N", "Ga", "N", "Ga", "N", "Al", "N", "Ga", "N", "Ga", "N", "Ga", "N", "Al", "N", "Ga", "N", "Ga", "N", "Al", "N", "In", "N", "Al", "N", "Al", "N", "Ga", "N", "Al", "N", "Al", "N", "Ga", "N", "Al", "N", "Ga", "N", "Al", "N", "Al", "N", "In", "N", "Al", "N", "Al", "N", "Ga", "N", "Al", "N", "In", "N", "Al", "N", "Al", "N", "Al", "N", "Ga", "N", "Al", "N", "Al", "N", "Al", "N"], "positions_A": [[-0.007, 1.83, 1.225], [-0.006, 1.833, 3.13], [1.584, 0.924, 3.8], [1.599, 0.939, 0.675], [-0.004, 1.829, 6.404], [-0.003, 1.829, 8.36], [1.589, 0.918, 9.004], [1.586, 0.917, 5.761], [-1.603, 4.583, 1.282], [-1.633, 4.566, 3.232], [-0.004, 3.659, 3.818], [-0.008, 3.649, 0.654], [-1.601, 4.588, 6.39], [-1.594, 4.593, 8.356], [-0.003, 3.669, 8.987], [-0.004, 3.666, 5.775], [3.178, 1.836, 1.261], [3.177, 1.879, 3.165], [4.769, 0.923, 3.8], [4.754, 0.941, 0.664], [3.178, 1.834, 6.393], [3.179, 1.83, 8.351], [4.769, 0.918, 9.004], [4.769, 0.917, 5.761], [1.592, 4.585, 1.274], [1.624, 4.566, 3.228], [3.177, 3.662, 3.824], [3.18, 3.633, 0.616], [1.592, 4.588, 6.391], [1.589, 4.593, 8.357], [3.18, 3.667, 8.98], [3.177, 3.666, 5.725], [-0.001, 1.834, 11.562], [-0.0, 1.84, 13.47], [1.61, 0.912, 14.091], [1.591, 0.957, 10.977], [-1.599, 4.584, 11.554], [-1.633, 4.564, 13.507], [0.001, 3.691, 14.113], [-0.001, 3.631, 10.949], [3.181, 1.841, 11.556], [3.182, 1.891, 13.458], [4.755, 0.911, 14.091], [4.771, 0.956, 10.977], [1.597, 4.584, 11.552], [1.634, 4.564, 13.505], [3.182, 3.671, 14.134], [3.181, 3.628, 10.93], [0.001, 1.831, 16.72], [0.002, 1.833, 18.844], [1.606, 0.905, 19.281], [1.69, 0.824, 16.03], [0.023, 1.859, 21.739], [0.099, 1.95, 23.642], [1.611, 0.934, 24.305], [1.607, 0.945, 21.172], [-1.582, 4.595, 16.688], [-1.586, 4.599, 18.612], [0.001, 3.695, 19.252], [0.003, 3.815, 16.065], [-1.593, 4.588, 21.787], [-1.595, 4.552, 23.755], [0.016, 3.695, 24.33], [-0.001, 3.663, 21.133], [3.185, 1.83, 16.704], [3.187, 1.832, 18.682], [4.766, 0.909, 19.298], [4.678, 0.823, 16.03], [3.171, 1.863, 21.751], [3.097, 1.96, 23.63], [4.769, 0.931, 24.34], [4.769, 0.955, 21.205], [1.586, 4.596, 16.693], [1.593, 4.601, 18.623], [3.188, 3.682, 19.209], [3.183, 3.713, 16.067], [1.604, 4.571, 21.77], [1.606, 4.453, 23.709], [3.176, 3.678, 24.362], [3.193, 3.648, 21.098], [0.035, 1.866, 27.0], [-0.001, 1.83, 29.119], [1.599, 0.898, 29.555], [1.692, 0.833, 26.259], [-1.575, 4.597, 26.921], [-1.59, 4.589, 28.869], [-0.007, 3.684, 29.541], [0.009, 3.825, 26.24], [3.167, 1.847, 26.987], [3.165, 1.832, 28.957], [4.752, 0.897, 29.534], [4.686, 0.834, 26.451], [1.581, 4.58, 26.973], [1.581, 4.571, 28.9], [3.179, 3.671, 29.491], [3.181, 3.72, 26.309]]}, "run_times": ["r²SCAN+rVV10 relaxation of a strained layer in VASP, 2 runs (32 atoms): 1,411 to 2,095 s each on 16 vCPUs (Intel Xeon).", "r²SCAN and HSE06 levels of a strained layer in VASP, 2 runs (32 atoms): 1,730 to 1,889 s each on 16 vCPUs (AMD EPYC).", "r²SCAN levels of a strained layer, without and with spin–orbit coupling, in VASP, 2 runs (32 atoms): 815 to 968 s each on 16 vCPUs (AMD EPYC, Intel Xeon).", "r²SCAN relaxation of the superlattice in VASP, 2 runs (96 atoms): 2,471 to 3,341 s each on 60 vCPUs (Intel Xeon)."]}